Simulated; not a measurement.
{"formula": "C25H32F6NO2PRu", "space_group": "P1", "property": "Bader charges", "method": {"name": "r²SCAN+rVV10, with Bader's analysis of the density", "program": "our DFT code", "known_error": "In our tests on over 100 crystals, our DFT code's and VASP's mean charges of an element differed by 0.01 e in the median, and by about 0.3 e at most, in perchlorates, where our DFT code's match a calculation with all the electrons."}, "notes": ["Sites are numbered by element in the order of the structure's list, and are given only where an element's atoms differ by 0.05 e or more.", "A Bader charge is not an oxidation state: in a salt it's usually smaller, and in an alloy it also counts how the atoms share the space.", "Our own script averages the atoms' charges, and gives any maximum of the density on a bond between two like atoms of a non-metal or metalloid to those atoms.", "The remaining notes are on the crystal's structure and ground state.", "In a crystal of molecules, the gap in r²SCAN+rVV10 was typically 35 to 45% narrower than by G₀W₀ in our tests."], "structure": {"cell": {"a": 8.155, "b": 8.165, "c": 9.396, "alpha": 75.14, "beta": 84.36, "gamma": 80.95}, "sites": [["N", "1a", 0.0071, -0.0007, 0.0002], ["H", "1a", 0.0358, 0.9293, 0.2991], ["H", "1a", 0.0882, 0.5946, 0.208], ["H", "1a", 0.1359, 0.4316, 0.873], ["H", "1a", 0.1692, 0.1629, 0.0164], ["H", "1a", 0.1386, 0.4402, 0.6092], ["H", "1a", 0.1898, 0.0643, 0.2844], ["H", "1a", 0.2303, 0.8859, 0.2054], ["H", "1a", 0.2417, 0.656, 0.9534], ["H", "1a", 0.2533, 0.6767, 0.4227], ["H", "1a", 0.3597, 0.9028, 0.4999], ["H", "1a", 0.3645, 0.1188, 0.5683], ["H", "1a", 0.4142, 0.7813, 1.0054], ["H", "1a", 0.4908, 0.3326, 0.6445], ["H", "1a", 0.5296, 0.0049, 0.0842], ["H", "1a", 0.5734, 0.2785, 0.9062], ["H", "1a", 0.611, 0.7076, 0.3672], ["H", "1a", 0.6615, 0.5321, 0.8602], ["H", "1a", 0.6527, 0.7122, 0.179], ["H", "1a", 0.6301, 0.5837, 0.6688], ["H", "1a", 0.723, 0.8677, 0.2522], ["H", "1a", 0.7359, 0.879, 0.4994], ["H", "1a", 0.8065, 0.1915, 0.4281], ["H", "1a", 0.8241, 0.4738, 0.7362], ["H", "1a", 0.8269, 0.1866, 0.1798], ["H", "1a", 0.8423, 0.4827, 0.3324], ["H", "1a", 0.8718, 0.7148, 0.9558], ["H", "1a", 0.8846, 0.3236, 0.01], ["H", "1a", 0.9179, 0.6347, 0.4056], ["H", "1a", 0.8605, 0.2812, 0.5681], ["H", "1a", 1.016, 0.167, 0.4754], ["H", "1a", 0.9791, 0.3228, 0.1716], ["H", "1a", 0.9811, 0.8805, 0.0548], ["Ru", "1a", 0.6363, 0.9721, 0.7761], ["C", "1a", 0.0681, 0.1027, 0.0844], ["C", "1a", 0.1351, 0.9882, 0.2266], ["C", "1a", 0.1845, 0.5355, 0.7919], ["C", "1a", 0.1849, 0.5411, 0.6428], ["C", "1a", 0.2457, 0.6623, 0.8367], ["C", "1a", 0.2482, 0.6742, 0.5387], ["C", "1a", 0.3076, 0.7981, 0.7331], ["C", "1a", 0.3086, 0.8019, 0.583], ["C", "1a", 0.3712, 0.9332, 0.7818], ["C", "1a", 0.3957, 0.0925, 0.6818], ["C", "1a", 0.421, 0.9042, 0.9284], ["C", "1a", 0.4671, 0.2171, 0.7258], ["C", "1a", 0.4895, 0.0304, 0.9733], ["C", "1a", 0.5141, 0.1866, 0.872], ["C", "1a", 0.7035, 0.7337, 0.275], ["C", "1a", 0.7208, 0.573, 0.75], ["C", "1a", 0.7837, 0.7388, 0.7328], ["C", "1a", 0.7865, 0.8753, 0.6025], ["C", "1a", 0.8552, 0.7907, 0.8442], ["C", "1a", 0.861, 0.0105, 0.63], ["C", "1a", 0.8645, 0.6159, 0.309], ["C", "1a", 0.8864, 0.1722, 0.5191], ["C", "1a", 0.9039, 0.9572, 0.7818], ["C", "1a", 0.9312, 0.2424, 0.1132], ["C", "1a", 0.98, 0.0643, 0.8565], ["P", "1a", 0.4157, 0.3726, 0.2481], ["O", "1a", 0.0158, 0.2057, 0.7876], ["O", "1a", 0.9783, 0.6523, 0.1824], ["F", "1a", 0.2584, 0.3272, 0.364], ["F", "1a", 0.316, 0.3425, 0.1191], ["F", "1a", 0.3308, 0.5741, 0.2097], ["F", "1a", 0.4971, 0.1738, 0.2868], ["F", "1a", 0.5125, 0.4054, 0.3774], ["F", "1a", 0.5683, 0.4238, 0.131]], "relaxed_in": "r²SCAN+rVV10", "starting_structure": "a measured one from the Crystallography Open Database"}, "values": {"mean_charges_e": {"N": -1.31, "H": 0.09, "Ru": 0.76, "C": 0.04, "P": 3.99, "O": -1.2, "F": -0.83}, "charges_of_unlike_sites_e": {"H1": 0.0, "H2": 0.61, "H3": 0.09, "H4": 0.04, "H5": 0.09, "H6": 0.04, "H7": 0.01, "H8": 0.06, "H9": 0.07, "H10": 0.05, "H11": 0.12, "H12": 0.12, "H13": 0.12, "H14": 0.11, "H15": 0.11, "H16": 0.03, "H17": 0.05, "H18": 0.03, "H19": 0.03, "H20": 0.0, "H21": 0.1, "H22": 0.04, "H23": 0.08, "H24": 0.01, "H25": 0.03, "H26": 0.14, "H27": 0.02, "H28": 0.01, "H29": 0.06, "H30": 0.06, "H31": 0.03, "H32": 0.48, "C1": 0.4, "C2": -0.02, "C3": -0.03, "C4": -0.04, "C5": -0.04, "C6": -0.04, "C7": -0.01, "C8": -0.05, "C9": -0.07, "C10": -0.09, "C11": -0.11, "C12": -0.08, "C13": -0.09, "C14": -0.09, "C15": -0.02, "C16": -0.01, "C17": -0.07, "C18": -0.14, "C19": -0.14, "C20": -0.08, "C21": 0.5, "C22": 0.01, "C23": -0.12, "C24": -0.02, "C25": 1.56, "O1": -1.24, "O2": -1.17}, "mean_basin_volumes_Å3": {"N": 13.5, "H": 6.3, "Ru": 16.2, "C": 9.6, "P": 2.2, "O": 16.2, "F": 14.9}}, "ground_state": {"method": "r²SCAN+rVV10", "program": "our DFT code", "energy_above_hull_meV_per_atom": 112, "magnetic_order": "none"}, "notes_on_the_results": {"notes": ["The remaining notes are on the crystal's structure and ground state.", "Its volume ends 7% smaller than in the measured structure from which it began. The calculation leaves out thermal and zero-point expansion."]}, "run_times": {"this_property": ["Our DFT code, r²SCAN+rVV10 single point with Bader charges (68 atoms, 75 k-points): 69 s on 16 vCPUs (AMD EPYC)."]}}